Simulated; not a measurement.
{"formula": "V2O3F3", "space_group": "P1", "property": "relaxed structure and formation energy", "method": {"name": "r²SCAN+U (U = 1 eV on V)", "program": "dft", "known_error": "On oxides and halides with a U in our tests, it missed measured formation enthalpies by 0.03 eV per atom and volumes by 1% on average. Its competing phases and elements may have used any of our builds. Put on one zero, their energies agreed within 0.13 meV per atom in nine of ten, but about one magnetic run in fifty ended in another state."}, "notes": ["A learned potential took the relaxation's first steps, and DFT finished it. No distortion of lower symmetry was looked for, except any that an order of spins or orbitals brings, so the crystal may be unstable against one.", "The hull is built from a list of measured and predicted phases of these elements, in the same method. Most of those were relaxed by a learned potential and then loosely by DFT, which in a few left the potential's cell as it was.", "The energies of the metals with a U, and of O₂, F₂ and Cl₂, each have a shift that is fitted to measured formation enthalpies.", "In our tests on fluorides of Cr and Co, the method favoured the metal's higher valence by about 0.2 eV per metal atom, which bears on the energy above the hull.", "A label such as V1 counts that element's sites, in the structure's order.", "The formation energy is relative to V's fitted energy, O₂'s fitted energy and F₂'s fitted energy.", "Its gap is called direct or indirect in the zone of the magnetic cell, which is twice as large as the crystal's primitive cell and folds its bands.", "In our tests on six oxides and oxyhalides of Ti or V with one d electron, the gap in r²SCAN with a U was 0.1 to 0.7 eV too narrow in three, but about 0.8 too wide in the three whose measured gaps are only 0.1 to 0.2 eV.", "r²SCAN+U can choose the wrong magnetic order, or give one to a crystal that really has none.", "A U can give moments to a compound with one d electron that really has none, as it does the metal SrVO₃, and VO₂, whose ions really pair."], "caution": "Some of these results are doubtful; see the notes after them.", "structure": {"cell": {"a": 5.11, "b": 5.175, "c": 5.269, "alpha": 60.15, "beta": 88.24, "gamma": 59.7}, "sites": [["V", "1a", 0, 0, 0], ["V", "1a", 0.4961, 0.9881, 0.5217], ["O", "1a", 0.146, 0.0537, 0.2204], ["O", "1a", 0.2335, 0.064, 0.7147], ["O", "1a", 0.7937, 0.9183, 0.7086], ["F", "1a", 0.3146, 0.4781, 0.2035], ["F", "1a", 0.6366, 0.4939, 0.7181], ["F", "1a", 0.7194, 0.8965, 0.2228]], "relaxed_in": "r²SCAN+U (U = 1 eV on V)", "before_relaxation": {"source": "a calculated one from the Materials Project", "space_group": "P1", "cell": {"a": 5.185, "b": 5.25, "c": 5.349, "alpha": 60.81, "beta": 89.77, "gamma": 60.57}, "sites": [["V", "1a", 0, 0, 0], ["V", "1a", 0.4933, 0.9922, 0.5212], ["O", "1a", 0.158, 0.0598, 0.2184], ["O", "1a", 0.2342, 0.0665, 0.7118], ["O", "1a", 0.7968, 0.9231, 0.7168], ["F", "1a", 0.3196, 0.4809, 0.2108], ["F", "1a", 0.6443, 0.4993, 0.7154], ["F", "1a", 0.723, 0.9063, 0.2265]]}}, "values": {"formation_energy_eV_per_atom": -2.654, "energy_above_hull_meV_per_atom": 23, "band_gap_eV": 1.5, "gap_is_direct": false, "least_direct_gap_eV": 1.51, "density_g_per_cm3": 3.44, "volume_Å3_per_atom": 12.47, "magnetic_order": "antiferromagnetic", "kind_of_order_is_decided_in_this_method": true, "net_moment_μB_per_formula_unit": 0.0, "dimensions_of_bonding": 3, "is_polar": true, "nearest_neighbours_Å": {"V–O": 1.6, "V–F": 1.9}, "neighbours": {"V1": "3 O (1 at 1.60, 1 at 1.89 and 1 at 2.20 Å) and 3 F (1 at 1.94, 1 at 1.95 and 1 at 1.97 Å) [VO₃F₃ octahedron, uneven bonds, angles 80 to 100°]", "V2": "3 O (1 at 1.61, 1 at 1.67 and 1 at 2.20 Å, the nearest two 103° apart) and 3 F (1 at 1.90, 1 at 1.92 and 1 at 2.02 Å) [VO₃F₃ octahedron, uneven bonds, angles 76 to 103°]", "O1 and O3": "2 V (1 at 1.60 to 1.61 and 1 at 2.20 Å) (152 to 161° apart)", "O2": "2 V at 1.67 and 1.89 Å (163° apart)", "F1, F2 and F3": "2 V at 1.90 to 2.02 Å (139 to 153° apart)"}, "shortest_distances_of_other_pairs_Å": {"V–V": 3.52}, "lowest_mixture_of_other_formulas": [{"formula": "VOF2", "space_group": "Cc", "share_of_atoms": 0.5, "formation_energy_eV_per_atom": -2.88, "structure_is_from": "our own calculations"}, {"formula": "V2O3F4", "space_group": "C2/c", "share_of_atoms": 0.281, "formation_energy_eV_per_atom": -2.61, "structure_is_from": "our own calculations"}, {"formula": "V2O5", "space_group": "P4/n", "share_of_atoms": 0.219, "formation_energy_eV_per_atom": -2.296, "structure_is_from": "our own calculations"}], "energy_above_that_mixture_meV_per_atom": 23}, "notes_on_the_results": {"notes": ["Through its 3 O and 3 F, each V shares corners with 6 V (V–O/F–V 139 to 163°).", "The strongest bonds, judged by their lengths, form a three-dimensional network, which would be layers without the V–O bonds of 2.20 Å or more.", "Another structure of this formula, one from the Materials Project in space group P1 too but with its atoms arranged differently, lies 11 meV per atom below the crystal. That structure has a formation energy of −2.665 eV per atom and 12.4 Å³ per atom, and is listed with 24 atoms in its primitive cell. On its own mesh of k-points, that structure's gap is 1.2 eV in r²SCAN+U (a full calculation may find another magnetic order, and a gap that differs by about 1 eV).", "The V₂O₅ in the mixture lies 11 meV per atom below a measured form, which is in space group Pmmn (COD 2020756).", "Occupations of the d shells' natural orbitals, out of 1 for each spin, with U = 1 eV on V: V1, majority 0.92, 0.36, 0.30, 0.29, 0.20 and minority 0.32, 0.24, 0.22, 0.20, 0.08; V2, majority 0.40, 0.37, 0.34, 0.29, 0.27 and minority 0.37, 0.32, 0.28, 0.27, 0.21.", "The electrons with a U may settle in several states, and this is the lowest that a search found in this cell."]}, "run_times": {"relaxation_and_ground_state": ["r²SCAN+U single point, 3 runs (spin-polarised): from 7 s (16 atoms, 24 k-points, light settings) to 31 s (8 atoms, 384 k-points) on 4 vCPUs, summing to 55 s.", "r²SCAN+U single point (8 atoms, 108 k-points, spin-polarised): 3 s on one H100 GPU.", "r²SCAN+U single point, 3 runs (spin-polarised): from 4 s (16 atoms, 24 k-points, light settings) to 12 s (16 atoms, 192 k-points) on 16 vCPUs (AMD EPYC), summing to 27 s.", "r²SCAN+U search for the lowest filling of the orbitals, 2 runs (spin-polarised, light settings): 9 s (8 atoms, 3×3×3 k-mesh) and 16 s (16 atoms, 18 k-points) on 4 vCPUs (Intel Xeon 6975P-C).", "r²SCAN+U relaxation, 3 runs (8 atoms): from 5 s (108 k-points, spin-polarised, 9 steps) to 7 s (7×7×7 k-mesh, 13 steps) on one H100 GPU, summing to 17 s.", "r²SCAN+U relaxation (8 atoms, 5×5×5 k-mesh, 11 steps): 36 s on 4 vCPUs (Intel Xeon 6975P-C).", "r²SCAN+U single point, 9 runs (8 atoms, light settings): from 10 s (5×5×5 k-mesh) to 19 s (144 k-points, spin-polarised) on 4 vCPUs (AMD EPYC), summing to 2.5 min.", "r²SCAN+U single point, 7 runs (16 atoms, spin-polarised, light settings): from 8 s (72 k-points) to 14 s (60 k-points) on 16 vCPUs, summing to 76 s.", "r²SCAN+U single point with band energies (16 atoms, 192 k-points, bands at 133 k-points, spin-polarised): 37 s on 16 vCPUs (Intel Xeon).", "r²SCAN+U single point with band energies (16 atoms, 192 k-points, bands at 37 k-points, spin-polarised): 46 s on 4 vCPUs (Intel Xeon 6975P-C).", "r²SCAN+U single point with band energies (16 atoms, 192 k-points, bands at 15 k-points, spin-polarised): 4 s on one H100 GPU.", "Together these used 58 vCPU-minutes and 24 s of an H100."]}}